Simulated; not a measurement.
{"formula": "Mn2Ru", "space_group": "P6_3/mmc", "property": "magnetic moments under pressure", "method": {"name": "r²SCAN, from cells of slightly less and more volume with the shape and atoms relaxed, at 0 K", "program": "dft", "known_error": "In our tests of r²SCAN on three strongly magnetic metals, the net moment's fall with pressure was within 12% of the measured one in two of them, but three times too small in YFe₂, and in 29 crystals whose d ln m/d ln V was 1 or more, another meta-GGA found no magnetic order in half, and typically differed by a factor of two in the rest."}, "notes": ["r²SCAN can give V, Cr or Mn moments that are too large, or that the real metal lacks, and may then make it far too soft. In one test, on ten metals in which a third or more of the atoms were of those elements and had at least 1 μB, three bulk moduli were 24 to 43% below the measured ones, and the rest within 18%.", "The remaining notes are on the crystal's structure and ground state.", "A non-collinear magnetic order, of which none was calculated, may be lower.", "r²SCAN can give a metal moments that are too large, or that the real one lacks, and can choose the wrong order."], "caution": "Some of these results are doubtful; see the notes after them.", "structure": {"cell": {"a": 4.79, "c": 7.741}, "sites": [["Mn", "2a", 0, 0, 0], ["Mn", "6h", 0.1737, 0.3474, 0.25], ["Ru", "4f", "1/3", "2/3", 0.5706]], "relaxed_in": "r²SCAN", "starting_structure": "a calculated one from the Open Quantum Materials Database"}, "values": {"log_moment_slope_with_log_volume": 1.8, "hydrostatic_bulk_modulus_GPa": 135}, "ground_state": {"method": "r²SCAN", "program": "dft", "energy_above_hull_meV_per_atom": 222, "magnetic_order": "antiferromagnetic"}, "notes_on_the_results": {"notes": ["With 2% less and more volume (steps of 0.02 in ln V), and the shape and atoms relaxed, in the same magnetic order, the pressure changes by +2.91 and −2.49 GPa, which is a bulk modulus of 135 GPa. Each 1% of volume changes a by 0.34% and c by 0.32%.", "The integral of the spin density's size, which is 2.17 μB per atom, changes by −3.56% when squeezed and by +3.65% when stretched, so d ln m/d ln V is 1.80.", "Its elastic constants didn't settle whether the structure is mechanically stable, and these results are for it with its symmetry kept.", "The remaining notes are on the crystal's structure and ground state.", "In its magnetic order, a distortion strains the crystal by up to 0.9% and shifts atoms by up to 0.04 Å, which is averaged out in the structure that is given."]}, "run_times": {"this_property": ["r²SCAN relaxation in a fixed cell, 8 runs (24 atoms, 300 k-points, spin-polarised): from 41 s (2 steps) to 2.9 min (5 steps) on 16 vCPUs, summing to 12 min."]}}